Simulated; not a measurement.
{"formula": "Sr3Pb3SnS8", "space_group": "R-3m", "property": "Bader charges", "method": {"name": "r²SCAN+rVV10, with Bader's analysis of the density", "program": "our DFT code", "known_error": "In our tests on over 100 crystals, our DFT code's and VASP's mean charges of an element differed by 0.01 e in the median, and by about 0.3 e at most, in perchlorates, where our DFT code's match a calculation with all the electrons."}, "notes": ["Sites are numbered by element in the order of the structure's list, and are given only where an element's atoms differ by 0.05 e or more.", "A Bader charge is not an oxidation state: in a salt it's usually smaller, and in an alloy it also counts how the atoms share the space.", "Our own script averages the atoms' charges, and gives any maximum of the density on a bond between two like atoms of a non-metal or metalloid to those atoms.", "The values leave out spin–orbit coupling."], "caution": "The crystal's structure or ground state is in some doubt; see the notes after the results.", "structure": {"cell": {"a": 8.403, "c": 20.496}, "sites": [["Sr", "9d", 0.5, 0, 0.5], ["Pb", "9e", 0.5, 0, 0], ["Sn", "3b", 0, 0, 0.5], ["S", "6c", 0, 0, 0.2488], ["S", "18h", 0.1465, 0.8535, 0.5733]], "relaxed_in": "r²SCAN+rVV10", "starting_structure": "a calculated one from the Alexandria database"}, "values": {"mean_charges_e": {"Sr": 1.53, "Pb": 1.08, "Sn": 1.7, "S": -1.19}, "charges_of_unlike_sites_e": {"S1": -1.29, "S2": -1.16}, "mean_basin_volumes_Å3": {"Sr": 19.0, "Pb": 25.5, "Sn": 15.1, "S": 32.5}}, "ground_state": {"method": "r²SCAN+rVV10", "program": "our DFT code", "energy_above_hull_meV_per_atom": 52, "magnetic_order": "none"}, "notes_on_the_results": {"notes": ["The basins leave out 2% of the cell, where the density is under 0.001 electrons per bohr³.", "The remaining notes are on the crystal's structure and ground state.", "Spin–orbit coupling narrows the gap in r²SCAN+rVV10 little, if at all. In our tests on such compounds of Pb, Bi or Po, that gap was typically 20 to 30% narrower than HSE06's, which may itself be too wide."]}, "run_times": {"this_property": ["Our DFT code, r²SCAN+rVV10 single point with Bader charges (15 atoms, 98 k-points): 33 s on 4 vCPUs (Intel Xeon)."]}}